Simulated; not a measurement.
{"formula": "Ba7Sn3O2", "space_group": "Cmmm", "property": "magnetic moments under pressure", "method": {"name": "r²SCAN, from cells of slightly less and more volume with the shape and atoms relaxed, at 0 K", "program": "dft", "known_error": "In our tests of r²SCAN on three strongly magnetic metals, the net moment's fall with pressure was within 12% of the measured one in two of them, but three times too small in YFe₂, and in 29 crystals whose d ln m/d ln V was 1 or more, another meta-GGA found no magnetic order in half, and typically differed by a factor of two in the rest."}, "notes": ["The values leave out spin–orbit coupling."], "caution": "Some of these results are doubtful; see the notes after them.", "structure": {"cell": {"a": 5.536, "b": 27.269, "c": 5.331}, "sites": [["Ba", "2a", 0, 0, 0], ["Ba", "4i", 0, 0.204, 0], ["Ba", "4i", 0, 0.3989, 0], ["Ba", "4j", 0, 0.0998, 0.5], ["Sn", "2c", 0.5, 0, 0.5], ["Sn", "4j", 0, 0.3065, 0.5], ["O", "4i", 0, 0.1015, 0]], "relaxed_in": "r²SCAN", "starting_structure": "a calculated one from the Alexandria database"}, "values": {"log_moment_slope_with_log_volume": null, "hydrostatic_bulk_modulus_GPa": 34.4}, "ground_state": {"method": "r²SCAN", "program": "dft", "energy_above_hull_meV_per_atom": 88, "magnetic_order": "antiferromagnetic"}, "notes_on_the_results": {"notes": ["With 2% less and more volume (steps of 0.02 in ln V), and the shape and atoms relaxed, in the same magnetic order, the pressure changes by +0.72 and −0.65 GPa, which is a bulk modulus of 34.4 GPa. Each 1% of volume changes a by 0.36%, b by 0.41% and c by 0.24%.", "The integral of the spin density's size, which is 0.12 μB per atom, changes by −0.07% when squeezed and by −1.12% when stretched. Those make no single slope, as where the spin state changes. The squeezed side alone gives a d ln m/d ln V of 0.04 and the stretched side −0.56, and neither counts as a result.", "Its elastic constants didn't settle whether the structure is mechanically stable, and these results are for it with its symmetry kept.", "The remaining notes are on the crystal's structure and ground state.", "DFT often gives a metal weak moments that the real one lacks, so this one's may not be real."]}, "run_times": {"this_property": ["r²SCAN relaxation in a fixed cell, 8 runs (24 atoms, 135 k-points, spin-polarised): from 70 s (2 steps) to 2.0 min (4 steps) on 16 vCPUs (AMD EPYC), summing to 12 min."]}}